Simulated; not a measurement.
{"formula": "Mg2ScNbO6", "space_group": "R3", "property": "electric field gradients and quadrupole couplings", "method": {"name": "r²SCAN", "program": "dft", "known_error": "In our tests on 74 crystals, 83 quadrupole couplings of various elements lay typically 10% from the measured ones, and within 25% four times in five, though small ones can be far off."}, "notes": ["The gradients are for atoms at rest. Vzz is the tensor's principal value of largest size. A coupling is the size of eQVzz/h, for the isotope's tabulated quadrupole moment Q (Stone, IAEA, INDC(NDS)-0833, 2021). A site's number counts its element's sites in the structure's order.", "The remaining notes are on the crystal's structure and ground state.", "In a wide-gap oxide of Ti, V, Nb, Ta, Mo or W, the gap in r²SCAN is typically 0 to 15% below the measured edge of absorption, by our tests."], "caution": "Some of these results are doubtful; see the notes after them.", "structure": {"cell": {"a": 5.201, "c": 14.048}, "sites": [["Mg", "3a", 0, 0, 0], ["Mg", "3a", 0, 0, 0.4969], ["Sc", "3a", 0, 0, 0.7118], ["Nb", "3a", 0, 0, 0.2074], ["O", "9b", 0.0324, 0.3447, 0.2696], ["O", "9b", 0.0401, 0.6702, 0.7735]], "relaxed_in": "r²SCAN", "starting_structure": "a calculated one from the Alexandria database"}, "values": {"sites": {"Mg1": {"Vzz_1e21_V_per_m2": 0.3, "asymmetry": 0.0, "isotope": "25Mg", "quadrupole_coupling_size_MHz": 1.43, "highest_NQR_line_MHz": 0.429}, "Mg2": {"Vzz_1e21_V_per_m2": 1.01, "asymmetry": 0.0, "isotope": "25Mg", "quadrupole_coupling_size_MHz": 4.85, "highest_NQR_line_MHz": 1.45}, "Sc": {"Vzz_1e21_V_per_m2": 2.18, "asymmetry": 0.0, "isotope": "45Sc", "quadrupole_coupling_size_MHz": 11.6, "highest_NQR_line_MHz": 2.49}, "Nb": {"Vzz_1e21_V_per_m2": 4.01, "asymmetry": 0.0, "Vzz_axis": "along c", "isotope": "93Nb", "quadrupole_coupling_size_MHz": 31.0, "highest_NQR_line_MHz": 5.17}, "O1": {"Vzz_1e21_V_per_m2": -1.89, "asymmetry": 0.45, "isotope": "17O", "quadrupole_coupling_size_MHz": 1.17, "highest_NQR_line_MHz": 0.339}, "O2": {"Vzz_1e21_V_per_m2": -1.96, "asymmetry": 0.95, "isotope": "17O", "quadrupole_coupling_size_MHz": 1.21, "highest_NQR_line_MHz": 0.323}}}, "ground_state": {"method": "r²SCAN", "program": "dft", "energy_above_hull_meV_per_atom": 21, "magnetic_order": "none"}, "notes_on_the_results": {"notes": ["By Löwdin's projections, Nb's d orbitals hold 3.05 electrons, and dxy + dx²−y² − (dxz + dyz)/2 − dz² is +0.02, with z along the axis of Vzz. These counts move charge from anions to cations, so they compare only between sites with like neighbours, and to about 0.03 electron. A positive imbalance makes Vzz more positive, but uneven p orbitals, which aren't counted, often outweigh it.", "Where the asymmetry is near 1, Vzz's sign and axis say little."]}, "run_times": {"this_property": ["r²SCAN single point with electric field gradients (10 atoms, 7×7×7 k-mesh): 9 s on 4 vCPUs (AMD EPYC).", "r²SCAN single point (10 atoms, 7×7×7 k-mesh): 17 s on 4 vCPUs (AMD EPYC).", "Together these used 1.7 vCPU-minutes."]}}